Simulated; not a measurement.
{"formula": "NbNi2Te3", "space_group": "P2_1/m", "property": "optical response and colour of a metal", "method": {"name": "r²SCAN+rVV10", "program": "dft", "known_error": "In our tests on 21 metals, its reflectance near 633 nm missed the measured one by 4 percentage points in the median, but by 19 to 28 in copper, TiN and AuAl₂, and in an earlier test by 38 in VN."}, "notes": ["The spectrum is that of independent particles, without local fields or spin–orbit coupling. The free electrons' damping isn't calculated, but taken as 0.1 eV. The transitions between bands are smeared by 0.1 eV, and their lifetimes, which would smooth peaks and dips, are left out.", "A reflectance is a flat surface's at normal incidence, and the colour is that of its mirror reflection in daylight. They and ε are means over polarisations. The film is free-standing and has that mean ε, and the sunlight is AM1.5G. The sphere is far smaller than the wavelength, and a value for a range is a mean over photon energy.", "Local fields would change ε most for light polarised perpendicular to its layers.", "The lowest plasmon is taken as the first energy at which ε₁ rises through zero with an ε₂ under 2, or under 5 if that zero is sharp. The strongest peak of energy loss can lie far higher. Over 8 eV ε₁ often grazes zero, so the plasmon can be many eV wide, and another zero could have counted. Its energy hasn't been tested against measurement."], "structure": {"cell": {"a": 7.544, "b": 3.727, "c": 10.238, "beta": 108.09}, "sites": [["Ni", "2e", 0.0411, 0.25, 0.4327], ["Ni", "2e", 0.5938, 0.25, 0.0901], ["Nb", "2e", 0.2097, 0.25, 0.6999], ["Te", "2e", 0.5796, 0.25, 0.8391], ["Te", "2e", 0.7234, 0.25, 0.4981], ["Te", "2e", 0.949, 0.25, 0.1686]], "relaxed_in": "r²SCAN+rVV10", "starting_structure": "a calculated one, made by putting other elements into a structure from the Materials Project or the Crystallography Open Database and relaxing it with the learned potential PET-OMat"}, "values": {"unscreened_plasma_energy_of_free_electrons_eV": 1.87, "least_unscreened_plasma_energy_over_polarisations_eV": 0.87, "polarisation_of_plasmon_and_onset": "in the direction in which the crystal conducts best", "lowest_plasmon_eV": 17.97, "interband_onset_eV": null, "reflectance_percent": {"450 nm": 45, "550 nm": 44, "633 nm": 43, "650 nm": 44}, "permittivity_at_633_nm": {"ε1": 8.7, "ε2": 15}, "interband_ε2": {"0.5 eV": 23, "0.75 eV": 13, "1 eV": 11, "1.25 eV": 12, "1.5 eV": 14, "2 eV": 15, "3 eV": 11, "5 eV": 9.6}, "colour_CIELAB": {"L*": 72, "a*": -1, "b*": -1, "C*": 1}, "sunlight_absorbed_by_an_opaque_piece_percent": 57, "daylight_through_a_10_nm_film_percent": 28, "width_of_hyperbolic_range_eV": 0.0, "absorption_of_a_small_sphere_in_water_um2_per_um3": {"400 to 700 nm": 13, "700 to 1350 nm": 4.5}, "mean_interband_ε2_from_800_to_2500_nm": 13}, "ground_state": {"method": "r²SCAN+rVV10", "program": "dft", "energy_above_hull_meV_per_atom": 0, "magnetic_order": "none"}, "notes_on_the_results": {"notes": ["The free electrons' plasma energy is 1.87 eV (2.8 along b, 1.4 at 48° from a and 0.9 at 30° from c). The plasmon is given for light polarised in the direction in which the crystal conducts best. That polarisation's ε₁ first rises through zero at 0.86 eV, but with an ε₂ of 16 that is too damped to count as a plasmon. The lowest zero that is sharp, or has little loss, is the plasmon at 17.97 eV.", "Up to 8 eV, the mean ε₂ of the transitions between bands has local peaks of 16 at 2.3 eV and 9.7 at 5.0 eV. For light polarised in the direction in which the crystal conducts best, the ε₂ of the transitions between bands is already over 1 at 0.3 eV, the lowest energy that is looked at, so no onset is given. A clear window, in which it stays under 1 just above the plasmon, is looked for only where the plasmon lies under 5 eV.", "At 633 nm, by axis, ε is 2.0 + 17i along b, 9.5 + 7.5i at 30° from c and 15 + 20i at 48° from a. Depending on the polarisation, the reflectance runs from 32 to 49%, a contrast of 18 points by the unrounded values.", "The absorption of a small sphere of it in water has no strong, clear peak between 0.5 and 5 eV, but rises to 44 μm² per μm³ by 5 eV. The sphere's plasmon needs ε₁ near −3.5 and a small ε₂.", "From 2.44 eV to 4.30 eV, ε₁ is negative for one polarisation and positive for another, and that is the widest of several such stretches. But to count as hyperbolic it has to be larger in size than ε₂ in both, and no such range is 0.05 eV wide. Within that stretch it comes nearest at 3.40 eV, where ε is −3.0 + 9.1i at 40° from c and 8.1 + 8.1i at 22° from a."]}, "run_times": {"this_property": ["r²SCAN+rVV10 single point with independent-particle optics (12 atoms, 240 k-points, 120-point k-mesh for the optics, 205 bands, k·p interpolation between the k-points): 64 s on 16 vCPUs (AMD EPYC)."]}}